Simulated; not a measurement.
{"formula": "Y4ScIn3", "space_group": "R-3m", "property": "electric field gradients and quadrupole couplings", "method": {"name": "r²SCAN", "program": "dft", "known_error": "In our tests on 74 crystals, none a known magnet or with a U, 83 quadrupole couplings lay typically 10% from the measured ones, but small ones can be far off, and in four salts with nearly degenerate d orbitals Fe's Mössbauer splittings were mostly 1.6 to 3 times too large."}, "notes": ["The gradients are for atoms at rest. Vzz is the tensor's principal value of largest size. A coupling is the size of eQVzz/h, for the isotope's tabulated quadrupole moment Q (Stone, IAEA, INDC(NDS)-0833, 2021). A site's number counts its element's sites in the structure's order.", "Spin–orbit coupling is left out, which can move the gradients at and beside In. In our tests it moved some heavy elements' by next to nothing, and Bi's in Bi₂Se₃ by over half.", "The gradients are those of the magnetic state, whose order, uneven filling of the orbitals or slight distortion can give a site a gradient or an asymmetry that the structure's symmetry forbids. Where it makes a site's atoms differ, the largest is given. An NQR line leaves out the hyperfine field of that order, which would split it.", "The remaining notes are on the crystal's structure and ground state.", "r²SCAN can give a metal moments that are too large, or that the real one lacks, and can choose the wrong order."], "caution": "Some of these results are doubtful; see the notes after them.", "structure": {"cell": {"a": 5.327, "c": 26.576}, "sites": [["Y", "6c", 0, 0, 0.1283], ["Y", "6c", 0, 0, 0.3812], ["Sc", "3a", 0, 0, 0], ["In", "3b", 0, 0, 0.5], ["In", "6c", 0, 0, 0.2613]], "relaxed_in": "r²SCAN", "starting_structure": "a calculated one from the Alexandria database"}, "values": {"sites": {"Y1": {"Vzz_1e21_V_per_m2": 0.14, "asymmetry": 0.58}, "Y2": {"Vzz_1e21_V_per_m2": 2.37, "asymmetry": 0.25}, "Sc": {"Vzz_1e21_V_per_m2": -1.69, "asymmetry": 0.72, "isotope": "45Sc", "quadrupole_coupling_size_MHz": 8.98, "highest_NQR_line_MHz": 1.82}, "In1": {"Vzz_1e21_V_per_m2": -3.87, "asymmetry": 0.22, "Vzz_axis": "at 34° to its shortest bond (to Y)", "isotope": "115In", "quadrupole_coupling_size_MHz": 72.3, "highest_NQR_line_MHz": 12.0}, "In2": {"Vzz_1e21_V_per_m2": 4.96, "asymmetry": 0.12, "Vzz_axis": "along c (towards a neighbouring Y)", "isotope": "115In", "quadrupole_coupling_size_MHz": 92.6, "highest_NQR_line_MHz": 15.4}}}, "ground_state": {"method": "r²SCAN", "program": "dft", "energy_above_hull_meV_per_atom": 92, "magnetic_order": "antiferromagnetic"}, "notes_on_the_results": {"notes": ["By Löwdin's projections, In1's p orbital along the axis of Vzz holds 0.87 electrons, and the two across it 0.83 each on average; In2's p orbital along the axis of Vzz holds 0.83 electrons, and the two across it 0.91 each on average. These counts move charge from anions to cations, so they compare only between sites with like neighbours, and to about 0.03 electron. In our tests an imbalance of under 0.2 electron followed the gradient poorly.", "At Y1, Y2 and Sc, a coarser mesh of k-points may change the gradient by up to a quarter, or by 0.04 × 10²¹ V/m² where it is small.", "The remaining notes are on the crystal's structure and ground state.", "In its magnetic order, a distortion strains the crystal by up to 2.3% and shifts atoms by up to 0.02 Å, which is averaged out in the structure that is given."]}, "run_times": {"this_property": ["r²SCAN single point with electric field gradients, 2 runs (16 atoms, spin-polarised): 92 s (225 k-points) and 2.0 min (432 k-points) on 16 vCPUs (AMD EPYC).", "r²SCAN single point (16 atoms, 256 k-points, spin-polarised): 82 s on 16 vCPUs (AMD EPYC).", "Together these used 78 vCPU-minutes."]}}